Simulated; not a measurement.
{"formula": "Hf2Fe5AlB2", "space_group": "P4/mbm", "property": "electric field gradients and quadrupole couplings", "method": {"name": "r²SCAN", "program": "dft", "known_error": "In our tests on 74 crystals, none a known magnet or with a U, 83 quadrupole couplings lay typically 10% from the measured ones, but small ones can be far off, and in four salts with nearly degenerate d orbitals Fe's Mössbauer splittings were mostly 1.6 to 3 times too large."}, "notes": ["The gradients are for atoms at rest. Vzz is the tensor's principal value of largest size. A coupling is the size of eQVzz/h, for the isotope's tabulated quadrupole moment Q (Stone, IAEA, INDC(NDS)-0833, 2021). A site's number counts its element's sites in the structure's order.", "Spin–orbit coupling is left out, which can move the gradients at and beside Hf. In our tests it moved some heavy elements' by next to nothing, and Bi's in Bi₂Se₃ by over half.", "The gradients are those of the magnetic state, whose order, uneven filling of the orbitals or slight distortion can give a site a gradient or an asymmetry that the structure's symmetry forbids. Where it makes a site's atoms differ, the largest is given. An NQR line leaves out the hyperfine field of that order, which would split it.", "The remaining notes are on the crystal's structure and ground state.", "r²SCAN puts the magnetic metals Cr, Fe and Co too low in energy beside many of their compounds, so one that has been made can seem unstable, most of all where that element is among its competing phases.", "r²SCAN can give a metal moments that are too large, or that the real one lacks, and can choose the wrong order."], "caution": "Some of these results are doubtful; see the notes after them.", "structure": {"cell": {"a": 8.642, "c": 3.103}, "sites": [["Hf", "4g", 0.1765, 0.6765, 0], ["Fe", "2c", 0, 0.5, 0.5], ["Fe", "8j", 0.0675, 0.2222, 0.5], ["Al", "2a", 0, 0, 0], ["B", "4g", 0.38, 0.88, 0]], "relaxed_in": "r²SCAN", "starting_structure": "a calculated one from the Alexandria database"}, "values": {"sites": {"Hf": {"Vzz_1e21_V_per_m2": 8.08, "asymmetry": 0.86, "isotope": "177Hf", "quadrupole_coupling_size_MHz": 659, "highest_NQR_line_MHz": 130}, "Fe1": {"Vzz_1e21_V_per_m2": 1.45, "asymmetry": 0.18}, "Fe2": {"Vzz_1e21_V_per_m2": 1.5, "asymmetry": 0.74}, "Al": {"Vzz_1e21_V_per_m2": 0.47, "asymmetry": 0.0, "Vzz_axis": "along c", "isotope": "27Al", "quadrupole_coupling_size_MHz": 1.68, "highest_NQR_line_MHz": 0.504}, "B": {"Vzz_1e21_V_per_m2": -0.23, "asymmetry": 0.54, "isotope": "11B", "quadrupole_coupling_size_MHz": 0.225, "highest_NQR_line_MHz": 0.118}}}, "ground_state": {"method": "r²SCAN", "program": "dft", "energy_above_hull_meV_per_atom": 164, "magnetic_order": "ferromagnetic", "kind_of_order_is_decided_in_this_method": false}, "notes_on_the_results": {"notes": ["By Löwdin's projections, Al's p orbital along the axis of Vzz holds 0.82 electrons, and the two across it 0.89 each on average. These counts move charge from anions to cations, so they compare only between sites with like neighbours, and to about 0.03 electron. In our tests an imbalance of under 0.2 electron followed the gradient poorly.", "At Hf, Fe1, Fe2 and B, a coarser mesh of k-points may change the gradient by up to a quarter, or by 0.04 × 10²¹ V/m² where it is small.", "Where the asymmetry is near 1, Vzz's sign and axis say little.", "The remaining notes are on the crystal's structure and ground state.", "The search of magnetic orders also led to another form, with space group P4/mbm and 11.69 Å³ per atom, which is 4 meV per atom lower.", "The magnetic order is undecided, since the lowest states are too close to rank with confidence."]}, "run_times": {"this_property": ["r²SCAN single point with electric field gradients, 2 runs (20 atoms, spin-polarised): 79 s (352 k-points) and 3.6 min (792 k-points) on 16 vCPUs (Intel Xeon).", "r²SCAN single point (20 atoms, 400 k-points, spin-polarised): 1.7 min on 16 vCPUs (Intel Xeon).", "Together these used 1.8 vCPU-hours."]}}